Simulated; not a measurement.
{"material": "amorphous Y₉₃Hf₇ oxide", "nominal_atomic_percent": {"Hf": 2.76, "O": 60.55, "Y": 36.69}, "how_its_cells_were_made": "The learned potential PET-MAD-S 1.6 cooled 6 melts of about 99 atoms (starting temperature 3400 to 4300 K) at 88 to 730 K/ps, with its pressure corrected to DFT's, to 45% of their starting temperature, and then to 300 K in a few ps. VASP, in r²SCAN+rVV10 without spin, then relaxed each glass's atoms and volume at 0 K. Springs kept the hot anions from pairing. So fast a quench leaves more disorder than a real glass has, and the composition may really crystallise or unmix.", "cells": 6, "density": {"method": "The volume that VASP's r²SCAN+rVV10 gave after the learned potential's quench.", "known_error": "It was 4% from the measured density (root mean square) in 45 oxide glasses and dense films.", "g_per_cm3": 5.5}, "thermal_conductivity": {"method": "Calculated by the harmonic theory of Allen and Feldman, in r²SCAN+rVV10 without spin, by our plane-wave PAW DFT code. That relaxed each cell's atoms again at its volume, to 0.003 eV/Å, and found its force constants by perturbation theory, at 500 eV and Γ. They were interpolated to 4×4×4 wavevectors, with the long-ranged forces of the Born charges. A mode's diffusivity sums its couplings to the others by the heat flux, and we gave that sum's delta function a Gaussian's standard deviation of 0.99 to 1 meV, which is four spacings of the lower half of the modes. The modes have Bose–Einstein statistics, and the structure is frozen at every temperature. Anharmonicity, the long free paths of sound waves, any electrons' heat and a film's interfaces are left out.", "known_error": "It usually reads low, and it failed its check on films. For about 55 bulk oxide glasses at room temperature, it gave a median 0.8 of the measured value, and 0.65 to 1.1 for eight in ten. About a quarter of those were measured as diffusivities, which we multiplied by our own heat capacities. For 19 oxide and nitride films the median was 0.8 too, but that range was 0.5 to 1.6, and it predicted the changes between one laboratory's films no better than assuming none. In–Zn and In–Ga–Zn oxides read 0.45 to 0.75, and no oxide of Hf or Zr could be checked. Other temperatures are nearly unchecked, and the cold values can be much lower still, as Si₃N₄'s was at 100 K.", "numerical_tests": "In tests on three to fourteen oxide cells each, other k-points, a higher cutoff or HSE06 moved the value at 300 K by under 2%. Twice the atoms moved Al₂O₃'s by 2%, and SiO₂'s by −1 ± 8%. VASP's force constants, with our own sum, agreed within 3% in two cells.", "cautions": ["Some of these results are doubtful; see the notes after them."], "at_300_k_w_per_m_k": 0.932, "its_standard_error_over_the_cells": 0.007, "by_cell_at_300_k_w_per_m_k": {"1": 0.914, "2": 0.948, "3": 0.943, "4": 0.913, "5": 0.921, "6": 0.95}, "thermal_diffusivity_at_300_k_mm2_per_s": 0.398, "by_temperature_w_per_m_k": {"100 K": 0.501, "150 K": 0.684, "200 K": 0.803, "250 K": 0.88, "300 K": 0.932, "400 K": 0.991, "500 K": 1.02, "600 K": 1.04}, "notes_on_the_results": {"cautions": ["In cell 3, the Bragg reflections are near or over our limit for a glass, so there may be some crystalline order.", "In cells 2 and 3, some interpolated modes away from Γ are imaginary, and are left out."]}}, "minimum_thermal_conductivity": {"method": "Cahill and Pohl's formula, for comparison, with the speeds of sound from Voigt's averages of VASP's r²SCAN+rVV10 elastic constants. For those a learned potential proposed how the ions follow a strain.", "known_error": "For about 75 oxides and nitrides, the value at 300 K was a median 1.0 times the measured one, and 0.7 to 1.6 for eight in ten. Such cells' Young's moduli average about a fifth under the measured ones, so the speeds are probably a tenth low.", "longitudinal_and_transverse_speeds_km_per_s": [5.48, 2.82], "at_300_k_w_per_m_k": 0.93, "at_high_temperature_w_per_m_k": 1.1}, "thermodynamics": {"method": "Our harmonic sums over the same r²SCAN+rVV10 modes of our DFT code, at constant volume.", "known_error": "They weren't checked against measurements. They leave out anharmonicity, expansion, the glass transition and the configurational entropy.", "heat_capacity_j_per_g_k": {"100 K": 0.181, "150 K": 0.277, "200 K": 0.346, "250 K": 0.394, "300 K": 0.426, "400 K": 0.465, "500 K": 0.485, "600 K": 0.497}, "vibrational_entropy_at_300_k_j_per_k_and_mole_of_atoms": 21.5, "zero_point_energy_mev_per_atom": 58.8}, "vibrations": {"method": "Our sums over the same harmonic r²SCAN+rVV10 modes and Allen–Feldman diffusivities of our DFT code, with the cells pooled. A participation ratio is 1 where all atoms share a mode's energy equally.", "known_error": "They weren't checked against measurements. In four cells of various glasses, VASP's wavenumbers agreed within about 5 cm⁻¹ (root mean square). So small a cell describes the lowest band poorly, and overstates a localised mode's participation ratio.", "columns": ["per cent of the modes", "their mean diffusivity in mm²/s", "per cent of the conductivity at 300 K", "their mean participation ratio at Γ", "per cent of the infrared intensity at Γ, by the Born charges of every cell"], "by_wavenumber_per_cm": {"0 to 50": [1.6, 1.135, 5.5, 0.2, 0.3], "50 to 100": [6.7, 0.645, 13.3, 0.28, 1.0], "100 to 150": [10.8, 0.527, 17.2, 0.31, 2.0], "150 to 200": [10.3, 0.495, 15.0, 0.35, 4.1], "200 to 250": [9.8, 0.409, 11.4, 0.41, 9.9], "250 to 300": [10.3, 0.315, 8.7, 0.44, 19.1], "300 to 350": [9.6, 0.295, 7.2, 0.39, 22.3], "350 to 400": [9.2, 0.291, 6.4, 0.35, 18.8], "400 to 450": [9.0, 0.279, 5.6, 0.34, 9.5], "450 to 500": [7.3, 0.242, 3.6, 0.31, 6.6], "500 to 550": [4.5, 0.246, 2.1, 0.3, 2.9], "550 to 600": [5.0, 0.244, 2.1, 0.29, 1.6], "600 to 650": [4.1, 0.244, 1.6, 0.2, 1.3], "650 to 700": [1.4, 0.095, 0.2, 0.08, 0.4], "700 to 750": [0.2, 0.011, 0.0, 0.04, 0.1], "750 to 800": [0.1, 0.022, 0.0, 0.02, 0.1]}}, "dielectric_response": {"method": "Perturbation theory in r²SCAN+rVV10 by our DFT code, on a shifted 2×2×2 mesh, with the ions' part from the harmonic modes at Γ. One soft mode can dominate that part in a cell, so these are medians over every cell.", "known_error": "These weren't themselves checked against measurements. In 356 oxide cells both constants were a median 2% above those of a method in VASP, whose static constant erred by about 25% against measured oxides. That one was 1.6 to 1.8 times too high for five of nine films with much La or Zr, and only 0.4 to 0.6 of the four highest measured constants, those of Nb₂O₅, SrTa₂O₆, LaLuO₃ and a bismuth borate.", "electronic_dielectric_constant": 3.98, "static_dielectric_constant": 21.1, "mean_born_charges_e": {"Hf": 4.8, "O": -2.46, "Y": 3.7}}, "notes_on_the_results": {"remarks": ["4 of the 6 melts showed Bragg peaks at first, and ended amorphous only when cooled again, faster."]}, "run_times": ["r²SCAN+rVV10 relaxation, perturbation theory with a field and Allen–Feldman sums in our DFT code, 6 runs (99 to 101 atoms): 618 to 737 s each on 16 vCPUs (AMD EPYC)."]}